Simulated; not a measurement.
{"formula": "CaGe4O9", "space_group": "C2", "property": "Seebeck coefficient against doping and temperature", "of": {"carriers": "electrons"}, "method": {"name": "Boltzmann equation at a constant relaxation time, on r²SCAN's bands with spin–orbit coupling", "program": "The DFT code and BoltzTraP2 26.3.1"}, "notes": ["BoltzTraP2 interpolated the bands from 186 k-points that symmetry leaves distinct, and misses further points near the edges by about 1 meV.", "Each mass is that of one parabolic band with as many electrons and the same conductivity or Seebeck coefficient.", "The values without an axis are for grains of all orientations side by side. In so low a symmetry the axes are the conductivity's principal ones, which are found anew at each doping and temperature.", "While one sign of carrier conducts, the coefficient depends on how the relaxation time changes with energy, and not on its length. The second set of values has scattering in proportion to the density of states, which in doped crystals missed measurements by more, nearly always falling short, and sometimes had the wrong sign.", "The highest power factor is sought among the dopings of 10¹⁷ to 10²¹ per cm³ that give the coefficient the carriers' own sign, and leave the Fermi level within 0.5 eV of the gap.", "Doping only moves the Fermi level in the static crystal's bands, which is crude at 10²¹ per cm³. Phonon drag and polarons are left out, and whether the crystal can be so doped or so heated isn't calculated.", "The remaining notes are on the crystal's structure and ground state.", "The gap in r²SCAN is typically 20 to 30% too narrow, by our tests."], "caution": "Some of these results are doubtful; see the notes after them.", "structure": {"cell": {"a": 7.208, "b": 11.119, "c": 4.715, "beta": 116.13}, "sites": [["Ca", "2a", 0, 0, 0], ["Ge", "2a", 0, 0.6865, 0], ["Ge", "2b", 0, 0.5105, 0.5], ["Ge", "4c", 0.2249, 0.286, 0.3173], ["O", "2a", 0, 0.2295, 0], ["O", "4c", 0.1051, 0.8168, 0.8467], ["O", "4c", 0.1441, 0.5718, 0.8755], ["O", "4c", 0.2017, 0.4211, 0.4918], ["O", "4c", 0.2218, 0.6731, 0.4023]], "relaxed_in": "r²SCAN", "starting_structure": "a calculated one from the Open Quantum Materials Database"}, "values": {"net_doping_per_cm3": [1e+18, 1e+19, 1e+20, 1e+21], "seebeck_coefficient_microvolt_per_K": {"300 K": [-364, -178, -52, null], "600 K": [-455, -261, -98, null], "900 K": [-508, -312, -136, null]}, "seebeck_coefficient_with_scattering_by_density_of_states_microvolt_per_K": {"300 K": [-315, -137, -31, null], "600 K": [-405, -214, -64, null], "900 K": [-457, -262, -94, null]}, "seebeck_coefficient_by_axis_microvolt_per_K": {"best conducting": {"300 K": [-364, -178, -52, null], "600 K": [-454, -261, -98, null], "900 K": [-508, -312, -136, null]}, "second": {"300 K": [-364, -178, -52, null], "600 K": [-455, -261, -98, null], "900 K": [-508, -312, -136, null]}, "third": {"300 K": [-364, -178, -52, null], "600 K": [-455, -261, -98, null], "900 K": [-509, -313, -136, null]}}, "conductivity_over_relaxation_time_1e18_per_ohm_m_s": {"300 K": [0.076, 0.75, 7.0, null], "600 K": [0.073, 0.73, 6.9, null], "900 K": [0.071, 0.7, 6.7, null]}, "conductivity_over_relaxation_time_by_axis_1e18_per_ohm_m_s": {"best conducting": {"300 K": [0.083, 0.82, 7.7, null], "600 K": [0.08, 0.8, 7.6, null], "900 K": [0.078, 0.77, 7.4, null]}, "second": {"300 K": [0.073, 0.72, 6.7, null], "600 K": [0.071, 0.7, 6.6, null], "900 K": [0.068, 0.68, 6.5, null]}, "third": {"300 K": [0.071, 0.7, 6.6, null], "600 K": [0.069, 0.68, 6.5, null], "900 K": [0.066, 0.66, 6.3, null]}}, "fermi_level_above_the_conduction_band_bottom_eV": {"300 K": [-0.04, 0.03, 0.2, null], "600 K": [-0.14, -0.01, 0.19, null], "900 K": [-0.26, -0.08, 0.17, null]}, "conductivity_mass_in_electron_masses": {"300 K": [0.37, 0.38, 0.4, null], "600 K": [0.39, 0.39, 0.41, null], "900 K": [0.4, 0.4, 0.42, null]}, "seebeck_mass_in_electron_masses": {"300 K": [0.37, 0.37, 0.38, null], "600 K": [0.37, 0.37, 0.38, null], "900 K": [0.37, 0.38, 0.38, null]}, "highest_power_factor_over_relaxation_time_1e10_W_per_m_K2_s": {"300 K": 2.5, "600 K": 6.9, "900 K": 12}, "doping_at_that_power_factor_per_cm3": {"300 K": 2e+19, "600 K": 5e+19, "900 K": 1e+20}, "seebeck_coefficient_at_that_power_factor_microvolt_per_K": {"300 K": -130, "600 K": -134, "900 K": -136}, "gap_of_these_bands_eV": 3.98}, "ground_state": {"method": "r²SCAN", "program": "dft", "energy_above_hull_meV_per_atom": 27, "magnetic_order": "none"}, "notes_on_the_results": {"notes": ["The bands have a gap of 3.98 eV, against a gap of 3.99 eV without spin–orbit coupling.", "Within 0.3 eV of their bottom, the conduction bands have minima at Γ (one valley).", "A null Seebeck coefficient at one doping is where the Fermi level would lie over 0.5 eV beyond the gap, which wasn't calculated."], "on_the_method": {"known_error": "In our only tests with gaps over 1 eV in r²SCAN, on three oxides and TiCoSb, whose gaps reach 2.2 eV, it fell short of all 14 measured coefficients, typically by a third."}}, "run_times": {"this_property": ["r²SCAN+SOC single point with band energies, 3 runs (14 atoms, 60 k-points): from 40 s (bands at 74 k-points) to 70 s (bands at 110 k-points) on 16 vCPUs (AMD EPYC), summing to 2.5 min.", "BoltzTraP2, band interpolation and Boltzmann transport (14 atoms, 20 bands, 186 irreducible k-points): 12 s on 4 vCPUs (Intel Xeon).", "BoltzTraP2, band interpolation and search for valleys (14 atoms, 20 bands, 186 irreducible k-points): 4 s on 4 vCPUs (Intel Xeon).", "Together these used 41 vCPU-minutes."]}}